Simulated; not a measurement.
{"formula": "Fr2Al2As2O7", "space_group": "Imm2", "property": "relaxed structure and formation energy", "method": {"name": "r²SCAN", "program": "dft", "known_error": "On oxides and halides in our tests, it missed measured formation enthalpies by 0.07 eV per atom and volumes by 1% on average."}, "notes": ["A learned potential took the relaxation's first steps, and DFT finished it. No distortion of lower symmetry was looked for, except any that an order of spins or orbitals brings, so the crystal may be unstable against one.", "The values with spin–orbit coupling rest on a further run, with no atom moved. All the others leave it out.", "The hull is built from a list of measured and predicted phases of these elements, in the same method. Most of those were relaxed by a learned potential and then loosely by DFT, which in a few left the potential's cell as it was.", "A label such as Fr1 counts that element's sites, in the structure's order.", "Our list of phases has no other structure of this formula, so none was compared.", "Nearly all the compounds of Fr from which the hull is built are copies of like elements' compounds, so a missing competing phase is likelier than usual.", "Francium has no stable isotope, so this crystal is radioactive.", "The gap in r²SCAN is typically 20 to 30% too narrow, by our tests."], "values": {"formation_energy_eV_per_atom": -2.29, "energy_above_hull_meV_per_atom": 0, "band_gap_eV": 4.0, "gap_is_direct": false, "least_direct_gap_eV": 4.06, "density_g_per_cm3": 5.04, "volume_Å3_per_atom": 19.29, "magnetic_order": "none", "formation_energy_with_spin_orbit_eV_per_atom": -2.29, "band_gap_with_spin_orbit_eV": 4.0, "least_direct_gap_with_spin_orbit_eV": 4.05, "dimensions_of_bonding": 3, "is_polar": true, "nearest_neighbours_Å": {"Al–O": 1.72, "As–O": 1.76, "Fr–O": 3.12}, "neighbours": {"Fr1": "5 O (1 at 3.12 and 4 at 3.21 Å), 6 As (2 at 3.93 and 4 at 3.97 Å) and 2 Al at 3.99 Å [2 more O at 3.90 Å]", "Fr2": "14 O at 3.24 to 3.92 Å and 4 Al at 3.83 Å", "Al": "4 O (1 at 1.72 and 3 at 1.77 Å) [AlO₄ tetrahedron, angles 106 to 113°]", "As": "3 O (1 at 1.76 and 2 at 1.77 Å) and 3 Fr (1 at 3.93 and 2 at 3.97 Å)", "O1": "2 Al at 1.72 Å (145° apart) and 3 Fr (1 at 3.12 and 2 at 3.79 Å)", "O2": "1 As at 1.76 Å, 1 Al at 1.77 Å (As–O–Al 129°) and 2 Fr at 3.24 Å", "O3": "1 As at 1.77 Å, 1 Al at 1.77 Å (As–O–Al 130°) and 3 Fr (1 at 3.21, 1 at 3.43 and 1 at 3.92 Å)"}, "shortest_distances_of_other_pairs_Å": {"Al–Al": 3.29}, "lowest_mixture_of_other_formulas": [{"formula": "Al2O3", "space_group": "R-3c", "share_of_atoms": 0.385, "formation_energy_eV_per_atom": -3.308, "structure_is_from": "the Materials Project"}, {"formula": "Fr3As5O9", "space_group": "P31m", "share_of_atoms": 0.355, "formation_energy_eV_per_atom": -1.514, "structure_is_by_analogy": true}, {"formula": "Fr3AsO4", "space_group": "Pnma", "share_of_atoms": 0.24, "formation_energy_eV_per_atom": -1.785, "structure_is_by_analogy": true}, {"formula": "FrAs15", "space_group": "P-1", "share_of_atoms": 0.021, "formation_energy_eV_per_atom": -0.111, "structure_is_by_analogy": true}], "energy_above_that_mixture_meV_per_atom": -50}, "structure": {"cell": {"a": 5.505, "b": 10.212, "c": 8.923}, "sites": [["Fr", "2a", 0, 0, 0], ["Fr", "2b", 0, 0.5, 0.1423], ["Al", "4d", 0, 0.161, 0.4071], ["As", "4d", 0, 0.301, 0.7262], ["O", "2a", 0, 0, 0.3496], ["O", "4d", 0, 0.1648, 0.6054], ["O", "8e", 0.2429, 0.251, 0.8428]], "relaxed_in": "r²SCAN", "before_relaxation": {"source": "a guess, made by putting other elements into another crystal's structure, with its cell estimated from like compounds, by learned potentials and a fit to DFT's volumes", "space_group": "Imm2", "cell": {"a": 5.52, "b": 10.138, "c": 9.029}, "sites": [["Fr", "2a", 0, 0, 0], ["Fr", "2b", 0, 0.5, 0.1403], ["Al", "4d", 0, 0.1628, 0.4025], ["As", "4d", 0, 0.2976, 0.7233], ["O", "2a", 0, 0, 0.3404], ["O", "4d", 0, 0.1607, 0.6003], ["O", "8e", 0.2437, 0.2445, 0.8393]]}}, "notes_on_the_results": {"notes": ["Through its 4 O, Al shares corners with 1 Al (Al–O–Al 145°) and 3 As. Through its 3 O, As shares corners with 3 Al. That count leaves out Fr.", "The formation energy is relative to bcc Fr (a calculated form, as the solid has never been made), fcc Al, black As (not its usual form) and O₂ molecules.", "The relaxed crystal is itself among the listed phases, one built by analogy with a form of Cs₂Al₂As₂O₇.", "No moments survive from a start with parallel spins.", "The band gap is indirect, from the zone-boundary point k = (0.5, 0, 0.5) to a point near k = (0, 0, 0.73). The least direct gap lies at a point near k = (0, 0, 0.76). Here k is in the reciprocal axes of the conventional cell."]}, "run_times": {"relaxation_and_ground_state": ["The learned potential PET-MAD, first guess at the structure, which DFT may not use (13 atoms): 18 s on 4 vCPUs (AMD EPYC).", "r²SCAN single point, 3 runs (13 atoms): from 13 s (24 k-points) to 63 s (45 k-points, spin-polarised) on 4 vCPUs (Intel Xeon), summing to 2.2 min.", "r²SCAN relaxation (13 atoms, 45 k-points, 8 steps): 2.2 min on 4 vCPUs (Intel Xeon).", "r²SCAN single point with band energies, 3 runs (13 atoms, 45 k-points): from 22 s (bands at 10 k-points) to 63 s (bands at 51 k-points) on 4 vCPUs (Intel Xeon), summing to 2.0 min.", "r²SCAN+SOC single point with band energies (13 atoms, 24 k-points, bands at 13 k-points): 52 s on 16 vCPUs (Intel Xeon).", "Together these used 41 vCPU-minutes."]}}